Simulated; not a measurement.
{"formula": "RbAlP2S7", "space_group": "C2", "property": "orbital make-up of the electronic states", "method": {"name": "r²SCAN+rVV10, with Löwdin's projections of the states", "program": "our DFT code", "known_error": "In our tests on 61 crystals, our DFT code and VASP agreed within 0.05 eV on a centre and 1 point on a share nine times in ten, but another choice of orbitals often changes a share by 10 to 60% of itself, and typically moves a centre by 0.1 eV, or by 0.3 for an early metal's d and 0.7 for a metal's p."}, "notes": ["Our DFT code projects the states on free atoms' orbitals, made orthogonal by Löwdin's method, and our own script averages over energy, so counts and shares are approximate.", "A shell's centre is the mean energy of the middle 80% of its filled states, over all its element's atoms, and its marks are the means around their 10% and 90% points. Its count includes its share of the bonds, so a formally empty shell has one too.", "Energies are from the valence-band top, and states are counted down to −17 eV. A shell may have gaps between its marks, so its centre is a mean and needn't be a level. Weight in a distant band can pull a mark far out, and the centre too.", "The shares of the highest filled and the lowest empty state are means over any states that are degenerate with them. Those within 0.3 eV can differ, since a flatter band nearby can outweigh that state.", "The rest of the states lies in shells that aren't named, such as most elements' outer s, or in no orbital, as between the atoms. At the lowest empty state it is so large that the named shells are a poor description. Most metals' empty p shells aren't projected on, so their neighbours' counts and shares take in part of that weight.", "These states are calculated without spin–orbit coupling, which would split Rb 4p.", "The remaining notes are on the crystal's structure and ground state.", "The gap in r²SCAN+rVV10 is typically 20 to 30% too narrow, by our tests."], "structure": {"cell": {"a": 8.555, "b": 9.579, "c": 6.436, "beta": 97.3}, "sites": [["Rb", "2a", 0, 0, 0], ["Al", "2b", 0, 0.596, 0.5], ["P", "4c", 0.2017, 0.2483, 0.5767], ["S", "2b", 0, 0.1165, 0.5], ["S", "4c", 0.1422, 0.4218, 0.7262], ["S", "4c", 0.1608, 0.623, 0.2224], ["S", "4c", 0.1833, 0.7683, 0.6764]], "relaxed_in": "r²SCAN+rVV10", "starting_structure": "a calculated one from the Open Quantum Materials Database"}, "values": {"filled_shells": {"Rb 4p": {"electrons_per_atom": 6.0, "centre_eV": -9.89, "lower_mark_eV": -9.9, "upper_mark_eV": -9.8}, "Al 3p": {"electrons_per_atom": 1.7, "centre_eV": null, "lower_mark_eV": null, "upper_mark_eV": -1.9}, "P 3p": {"electrons_per_atom": 2.8, "centre_eV": null, "lower_mark_eV": null, "upper_mark_eV": -3.5}, "S 3p": {"electrons_per_atom": 4.6, "centre_eV": -2.29, "lower_mark_eV": -6.1, "upper_mark_eV": -0.4}}, "shares_within_0.3_eV_of_the_valence_band_top_percent": {"S 3p": 97, "P 3p": 1, "the rest": 3}, "shares_within_0.3_eV_of_the_conduction_band_bottom_percent": {"S 3p": 45, "P 3p": 15, "Al 3p": 1, "the rest": 38}, "shares_of_the_highest_filled_state_percent": {"S 3p": 98, "the rest": 2}, "shares_of_the_lowest_empty_state_percent": {"S 3p": 48, "P 3p": 5, "the rest": 47}}, "ground_state": {"method": "r²SCAN+rVV10", "program": "our DFT code", "energy_above_hull_meV_per_atom": 0, "magnetic_order": "none"}, "notes_on_the_results": {"notes": ["Part of Al 3p lies far down, among the s bands, which pull its lower mark down to −14.2 eV, and can pull its centre too, which comes out at −6.66 eV, so neither is given as a value.", "Part of P 3p lies far down, among the s bands, which pull its lower mark down to −13.1 eV, and can pull its centre too, which comes out at −7.45 eV, so neither is given as a value.", "The highest energy at which Rb 4p holds most of the states is −9.81 eV, and the next band begins 0.65 eV above that."]}, "run_times": {"this_property": ["Our DFT code, r²SCAN+rVV10 single point with density of states (11 atoms, 4×4×4 k-mesh, 9×9×9 k-mesh for the density of states): 56 s on 16 vCPUs (Intel Xeon)."]}}